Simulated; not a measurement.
{"title": "A matched pair for the selective deposition of Ru: Ru(EtCp)₂, with BuSH as the inhibitor, on Rh(111) and on SiOCH", "precursor": "Ru(EtCp)₂ [bis(ethylcyclopentadienyl)ruthenium]", "inhibitor": "BuSH [butanethiol]", "series": ["Selective deposition: Ru(EtCp)₂ [bis(ethylcyclopentadienyl)ruthenium], after BuSH [butanethiol], on two surfaces. The first is each member in turn, and the second is methylated amorphous SiO₂ (a model of SiOCH), with 2.8 Si–CH₃ and 1.4 OH per nm²"], "method": "Plane-wave PAW DFT, on periodic slabs. Learned potentials quenched any glass and proposed the poses and paths, and r²SCAN+rVV10 refined the lowest, so it gives the structures, bond lengths and charges. The other functionals' energies are single points on those structures, with hybrids only where the slab has a gap. A lower pose or path may exist, and only a few sorts of first reaction were searched. On a layer those were up to three sorts at what is left of the surface, and one attack on the inhibitor.", "known_errors": "Such calculations failed our test of whether they predict a measured selectivity. A kinetic rule, which we fixed beforehand, turned their energies into a call of growth on one surface, on the other, or with no selectivity. It was right for 22 of 50 published cases (44%), where always saying “no selectivity” is right for 25. Of the 25 selective cases it got 6 and had 3 backwards, and it called 9 of the other 25 selective. Where all the functionals agreed it was right for 19 of 38. On 24 further cases it got 11, as does that same guess. This tests the slabs, the energies and that rule together, and says nothing of any one energy's accuracy. The simpler comparisons of rates that are given here weren't tested themselves, and neither they nor the methods' agreement should be read as a forecast of whether or where a film grows. Each surface is one small, ideal patch, which is taken to stay as it is. A rate is that of the most reactive site that was found, however scarce, so a face with few such sites can seem as reactive as one with many. Steps, grain boundaries, dirt, later reactions, the precursor's decomposition in the gas and the growth of nuclei are left out, so a ratio of first steps' rates isn't a film's selectivity. This method's transition states missed our check against measurements: r²SCAN+rVV10 put 18 of 19, mostly of small molecules on silicon and metals, lower against the gas than experiments do, and was off by 0.38 eV on average (76% of their mean size, or 3.7 decades in a rate at 250 °C), and rev-vdW-DF2 by 0.30 eV (59%). A second check judged r²SCAN+rVV10's mean errors by pass marks that we fixed beforehand. Its measurements are mostly of small molecules, and its desorptions mostly of weakly bound ones, near 200 K. The 55 free-energy barriers to desorption from metals were 22% off, mostly too high, which passes, but is no better than guessing one value for all (rev-vdW-DF2 was 30% off, mostly too low, and misses). Without Au and Ag r²SCAN+rVV10's error is 32%, which would miss. The 31 on bare oxides and graphite were 18% off, which passes (rev-vdW-DF2 was 29% off, and misses). The 20 prefactors of desorption were 1.5 decades off, mostly too high, which only just passes, but is no better than guessing one value for all. The 16 free-energy barriers to a first reaction on metals were 26% off, mostly too low, which misses (rev-vdW-DF2 was 26% off, mostly too low, and misses). The 14 free-energy barriers to a layer's decomposition on metals were 51% off, mostly too high, which misses, and is no better than guessing one value for all (rev-vdW-DF2 was 50% off, and misses). The worst was four times too high, in a perfect layer that left its fragments no free site, and 3 more layers gave no value. The 10 chances that a precursor reacts at a collision were 4.2 decades off, too high in 8, which misses, and is no better than guessing one value for all (rev-vdW-DF2 was 4.0 decades off, too high in 8, and misses). About half of those references are our estimates from the dose that saturates a face, whereas the calculation is for its best site. The 12 chances that H₂ or CH₄ reacts at a collision with a metal were 1.6 decades off, too high in 12, which passes (rev-vdW-DF2 was 1.0 decades off, too high in 10, and passes). The 43 full layers' densities were 27% off, which misses. On metals the outcome was right for 42 of 43 molecules that react on heating, and 18 of 27 that leave whole, which misses. Another 5 of its slowest cases hadn't ended. No rate was checked for a precursor of Mo, Ru or Hf, on a native oxide, or for any precursor on a layer. The SiOCH slab may not be in its lowest form. ", "definitions": "Energies are electronic ones, in eV, with no zero-point term. A binding energy, a top and a reaction energy count from the surface and the molecule apart, and are negative where they lie lower. A reaction's top is its highest saddle, or what stands in for one, and its products may lie higher still. Its barrier is that top above the whole molecule's bound state, as it's given. No barrier was searched between that state and the gas or a path's start, so the desorption barrier is taken as the binding's size. A reaction's values are those of the site where its path was followed, and its product may lie lower at another. A table of the fastest reaction's rates takes each method's own fastest at each temperature. But on a layer each reaction's way in from the gas was followed too, and gives the top where it's the harder step. A layer's loss counts from the intact layer, with any co-reactant apart. It's that of one of the better-held molecules, so a weaker one may go sooner, and the last ones later. A method that has no value for it is given r²SCAN+rVV10's in the fates. Those and the uptakes are a freshly dosed layer's, before any co-reactant. A star marks what is bound to the surface, and ·H a molecule or ligand that has taken up a hydrogen.", "rates": {"about": "Rates are by transition-state theory, from each named method's energies on r²SCAN+rVV10's structures, with a value for each temperature. The spread is the range of the methods' logarithms. rev-vdW-DF2 and optB88-vdW are close kin, so their agreement shows little. Gases are ideal, with their translation, rigid rotation, symmetry number and spin. Calculated vibrations are r²SCAN+rVV10's harmonic ones, of the whole molecule and of the surface's light atoms that it engages. A small imaginary one counts as real, and any under 50 cm⁻¹ is raised to that. Estimated vibrations come from a rule of ours, which turns a gas's rigid motions into soft vibrations and is fitted to calculated ones, so their prefactors are only typical ones. On 919 calculated states, most of them outside that fit, it misses the free energy's thermal part by 12% on average (about 13-fold in a rate at 280 °C), and by far more with bulky ligands, so it's shifted to match a like calculated state where there is one. For a bulky precursor that is bonded or reacting on an insulator's layer, that shift instead comes from fits of ours to how tightly its structure is held, made on about 4,000 calculated states. With each face left out in turn, they miss those states' thermal part by 5% on average (about threefold in a rate at 250 °C). They're less sure in the most crowded states, and at a top that is no saddle. On a conductor's layer the same fits are used, and are less sure, since they were made on insulators. They're corrected there by half of their mean miss on the clean face, for that precursor or else for others. Every site is taken to cover 0.2 nm², to match the calculated one, to ignore its neighbours and to trap each molecule that strikes it while it's empty. Desorption follows from that by detailed balance. “At once” marks a constant over kT/h, about 10¹³ s⁻¹, where this theory fails and no spread is given. A reaction's rate is how fast an unreacted site is converted for good, if that were its only reaction. A product can fall back until its by-product leaves, or until a further step uses it up, which is assumed to take a second. Only the time that a site spends unreacted is counted, so a rate can exceed that step's. A layer's group that leaves as a molecule counts as lost only once it's in the gas. An H atom that splits off an arriving molecule on a metal is assumed not to return. The rate includes the wait for a molecule, so it can't exceed the collisions, and methods that all reach that limit may still differ on the barrier. Tunnelling, other conformers and a weakly bound molecule's free gliding are left out, so the spread isn't the whole error. These are single steps on an ideal face, and not rates of growth.", "celsius": [150, 250, 350], "pressures_Pa": {"precursor": 10, "inhibitor": 100}}, "surfaces": {"Rh(111)": {"is": "bare Rh(111)", "note": "In r²SCAN+rVV10 this slab is slightly lower with weak magnetic moments, which are probably an artefact of the functional.", "work_function_eV": {"r²SCAN+rVV10": 5.22}}, "SiOCH": {"is": "methylated amorphous SiO₂ (a model of SiOCH), with 2.8 Si–CH₃ and 1.4 OH per nm²", "note": "This is one patch of 1.5 nm² of one glass, whose sites differ from each other and from other patches'. It has strained small rings, and hollows about 5 Å deep. Its methyls are all on top, where a real low-k film also has them inside, and often pores.", "slab's_band_edges_from_the_vacuum_eV": {"r²SCAN+rVV10": {"highest_filled": -7.73, "lowest_empty": -1.43}, "HSE06-D3(BJ)": {"highest_filled": -8.57, "lowest_empty": -1.24}}}}, "precursor_on_the_clean_surfaces": {"Rh(111)": {"cell": "0.99 nm², 64 atoms before the gas, 3×3 k-points and 510 eV", "doubts": ["Some of these results are doubtful; see the notes after them."], "whole_molecule": {"held_by": "4 bonds between its Ru and the face's Rh and 4 bonds between its C and the face's Rh", "shortest_distances_Å": {"its Ru to the face's Rh": 2.5, "its C to the face's Rh": 2.08}, "its_most_stretched_bond": "Ru–C, by 100%", "bader_charge_of_the_bound_molecule_e": -0.05, "binding_energy_eV": {"r²SCAN+rVV10": -2.64, "rev-vdW-DF2": -2.22, "optB88-vdW": -2.27, "spread": "0.42 eV (16%)"}, "vibrations": "calculated", "desorption": {"log10_prefactor_per_second_at_250_C": 18.5, "log10_rate_constant_per_second": {"r²SCAN+rVV10": [-13.6, -7.4, -3.3], "rev-vdW-DF2": [-8.6, -3.4, 0.1], "optB88-vdW": [-9.2, -3.9, -0.3], "spread": [5.0, 4.0, 3.4]}}}, "fastest_reaction_by_r²SCAN+rVV10_at_250_C": {"equation": "Ru(EtCp)₂ → Ru(EtCp)* + EtCp*", "doubts": ["Some of these results are doubtful; see the notes after them."], "sort": "scission of its Ru–EtCp bond", "lengths_at_its_top_Å": {"Ru–C, parting": 3.38}, "bader_charge_of_the_gas's_atoms_at_its_end_e": -0.02, "reaction_energy_eV": {"r²SCAN+rVV10": -3.45, "rev-vdW-DF2": -2.96, "optB88-vdW": -3.01, "spread": "0.49 eV (14%)"}, "vibrations": "calculated", "log10_prefactor_per_second_at_250_C": 13.2, "notes_on_the_results": {"doubts": ["One of its bonds parts where no saddle was located, so its saddle is that of another stage.", "On its path the molecule comes near its periodic image, so the values include that contact.", "Its reaction energy is that of a lower form of the product, to which no way was calculated."]}}, "other_reactions": [{"equation": "Ru(EtCp)₂ → C₁₄H₁₇Ru* + H*, by C–H scission", "doubts": ["Some of these results are doubtful; see the notes after them."], "r²SCAN+rVV10": {"reaction_energy_eV": -3.07}, "notes_on_the_results": {"doubts": ["On its path the molecule comes near its periodic image, so the values include that contact.", "Its reaction energy is that of a lower form of the product, to which no way was calculated."]}}], "notes_on_the_results": {"doubts": ["The bound molecule comes within 2.7 Å of its periodic image, so its energy includes that contact.", "The bound molecule has a bond far longer than in the gas (Ru–C, by 100%), so it's only loosely called whole. Its binding, and the barriers that count from it, are those of a molecule that has already opened or partly come apart."]}}, "SiOCH": {"cell": "1.45 nm², 109 atoms before the gas, 1×1 k-points and 540 eV", "whole_molecule": {"held_by": "no bond or hydrogen bond, going by distances", "shortest_distances_Å": {"its C to the face's H": 2.1}, "bader_charge_of_the_bound_molecule_e": 0.03, "binding_energy_eV": {"r²SCAN+rVV10": -0.84, "rev-vdW-DF2": -0.77, "optB88-vdW": -1.1, "HSE06-D3(BJ)": -0.97, "ωB97M-V": -0.9, "spread": "0.33 eV (39%)"}, "vibrations": "calculated", "desorption": {"log10_prefactor_per_second_at_250_C": 17.3, "log10_rate_constant_per_second": {"r²SCAN+rVV10": [8.6, 10.3, 11.4], "rev-vdW-DF2": [9.3, 10.9, 11.9], "optB88-vdW": [5.5, 7.8, 9.3], "HSE06-D3(BJ)": [7.0, 9.0, 10.3], "ωB97M-V": [7.8, 9.6, 10.8], "spread": [3.8, 3.1, 2.6]}}}, "fastest_reaction_by_r²SCAN+rVV10_at_250_C": {"equation": "O–H* + Ru(EtCp)₂ → O–Ru(EtCp)* + EtCpH", "doubts": ["Some of these results are doubtful; see the notes after them."], "sort": "exchange of its EtCp with the face's O–H", "lengths_at_its_top_Å": {"O–H, parting": 1.24, "H–C, forming": 1.35, "Ru–O, forming": 2.17}, "reaction_energy_with_the_by_product_in_the_gas_eV": {"r²SCAN+rVV10": 1.98, "rev-vdW-DF2": 1.89, "optB88-vdW": 1.57, "HSE06-D3(BJ)": 1.96, "ωB97M-V": 2.02, "spread": "0.45 eV (23%)"}, "desorption_barrier_of_the_by_product_eV": {"r²SCAN+rVV10": 1.73, "rev-vdW-DF2": 1.62, "optB88-vdW": 1.71, "HSE06-D3(BJ)": 1.57, "ωB97M-V": 1.57, "spread": "0.16 eV (9%)"}, "vibrations": "calculated", "log10_prefactor_per_second_at_250_C": 12.2, "notes_on_the_results": {"doubts": ["A stretch of its way has no located saddle, and a higher one may lie there."]}}}}, "inhibitor_on_the_clean_surfaces": {"Rh(111)": {"cell": "0.99 nm², 64 atoms before the gas, 3×3 k-points and 510 eV", "whole_molecule": {"held_by": "2 bonds between its S and the face's Rh", "shortest_distances_Å": {"its S to the face's Rh": 2.24}, "bader_charge_of_the_bound_molecule_e": 0.11, "binding_energy_eV": {"r²SCAN+rVV10": -1.96, "rev-vdW-DF2": -1.65, "optB88-vdW": -1.62, "spread": "0.34 eV (17%)"}, "vibrations": "calculated", "desorption": {"log10_prefactor_per_second_at_250_C": 18.0, "log10_rate_constant_per_second": {"r²SCAN+rVV10": [-4.5, -0.1, 2.8], "rev-vdW-DF2": [-0.8, 2.8, 5.2], "optB88-vdW": [-0.4, 3.1, 5.5], "spread": [4.1, 3.2, 2.7]}}}, "fastest_reaction_by_r²SCAN+rVV10_at_250_C": {"equation": "BuSH → SBu* + H*, by S–H scission", "doubts": ["Some of these results are doubtful; see the notes after them."], "sort": "scission of its S–H bond", "lengths_at_its_top_Å": {"S–H, parting": 1.48}, "bader_charge_of_the_gas's_atoms_at_its_end_e": -0.29, "reaction_energy_eV": {"r²SCAN+rVV10": -3.16, "rev-vdW-DF2": -2.73, "optB88-vdW": -2.62, "spread": "0.54 eV (17%)"}, "vibrations": "calculated", "log10_prefactor_per_second_at_250_C": 12.6, "notes_on_the_results": {"doubts": ["Its reaction energy is that of a lower form of the product, to which no way was calculated."]}}, "other_reactions": [{"equation": "BuSH → C₄H₉S* + H*, by C–H scission", "doubts": ["Some of these results are doubtful; see the notes after them."], "r²SCAN+rVV10": {"reaction_energy_eV": -1.89}, "notes_on_the_results": {"doubts": ["Another proposed path, which might be lower, came to nothing in DFT.", "Its reaction energy is that of a lower form of the product, to which no way was calculated."]}}]}, "SiOCH": {"cell": "1.45 nm², 109 atoms before the gas, 1×1 k-points and 540 eV", "whole_molecule": {"held_by": "1 hydrogen bond between its S and the face's H and 1 hydrogen bond between its H and the face's O", "shortest_distances_Å": {"its S to the face's H": 2.22, "its H to the face's O": 2.27}, "bader_charge_of_the_bound_molecule_e": 0.06, "binding_energy_eV": {"r²SCAN+rVV10": -0.76, "rev-vdW-DF2": -0.75, "optB88-vdW": -0.96, "HSE06-D3(BJ)": -0.87, "ωB97M-V": -0.77, "spread": "0.21 eV (28%)"}, "vibrations": "calculated", "desorption": {"log10_prefactor_per_second_at_250_C": 16.9, "log10_rate_constant_per_second": {"r²SCAN+rVV10": [9.3, 10.8, 11.7], "rev-vdW-DF2": [9.4, 10.8, 11.8], "optB88-vdW": [6.8, 8.8, 10.1], "HSE06-D3(BJ)": [7.9, 9.6, 10.8], "ωB97M-V": [9.1, 10.6, 11.6], "spread": [2.6, 2.0, 1.7]}}}, "fastest_reaction_by_r²SCAN+rVV10_at_250_C": {"equation": "OH* + BuSH → SBu* + H₂O", "sort": "condensation of its S–H with the face's O–H group", "lengths_at_its_top_Å": {"S–H, parting": 1.76, "Si–O, parting": 1.8, "H–O, forming": 1.11, "Si–S, forming": 2.4}, "reaction_energy_with_the_by_product_in_the_gas_eV": {"r²SCAN+rVV10": 0.29, "rev-vdW-DF2": 0.25, "optB88-vdW": 0.14, "HSE06-D3(BJ)": 0.13, "ωB97M-V": 0.24, "spread": "0.16 eV (55%)"}, "desorption_barrier_of_the_by_product_eV": {"r²SCAN+rVV10": 0.32, "rev-vdW-DF2": 0.26, "optB88-vdW": 0.31, "HSE06-D3(BJ)": 0.26, "ωB97M-V": 0.28, "spread": "0.06 eV (19%)"}, "vibrations": "calculated and estimated", "log10_prefactor_per_second_at_250_C": 11.5}, "other_reactions": [{"equation": "BuSH → SBu* + H*, by S–H scission, opening one of the face's Si–O bonds", "r²SCAN+rVV10": {"reaction_energy_eV": -0.4}, "notes_on_the_results": {"doubts": ["At 250 °C its product mostly falls back."]}}]}}, "inhibitor_layers": {"Rh(111)": {"form": "a layer of C₄H₉S from BuSH, held by S–Rh bonds (BuSH → C₄H₉S* + ½ H₂)", "molecules_in_the_cell": 7, "molecules_per_nm2": 7.0, "height_Å": 8.0, "bonds_to_the_face": {"S–Rh": {"for_each_molecule": 2.9, "mean_Å": 2.4}}, "share_of_the_face_hidden_from_above": 1.0, "widest_opening_from_above_Å": 0.1, "widest_opening_with_one_missing_Å": 2.2, "energy_of_adding_the_first_eV": {"r²SCAN+rVV10": -2.44, "rev-vdW-DF2": -2.2, "optB88-vdW": -2.16, "spread": "0.28 eV (11%)"}, "loss_by_heat": {"equation": "C₄H₉S* → C₄H₉* + S*", "doubts": ["Its top is the highest structure on the lowest way through all that DFT's search calculated, and may be no true saddle.", "Some of these results are doubtful; see the notes after them."], "vibrations": "estimated", "log10_rate_of_crossing_its_top_per_molecule_per_second": {"r²SCAN+rVV10": [-0.4, 2.1, 3.8], "rev-vdW-DF2": [-1.8, 1.0, 2.9], "optB88-vdW": [-1.3, 1.4, 3.2], "spread": [1.4, 0.9]}, "notes_on_the_results": {"doubts": ["An approximate top stands in for its transition state, so its rate is rough. By r²SCAN+rVV10 at 250 °C its product mostly falls back, so its rate of crossing is an upper limit on its decomposing by this path.", "In C₄H₉S* → C₄H₉* + S* nothing was followed to the gas. Its products were reached by no joined path, and may still lie far above their lowest places. So the molecule may decompose nearly as fast as it crosses that top.", "The layer is crowded, in that its weakest molecule gains 1.4 eV less than a lone one in r²SCAN+rVV10. Any one molecule's loss can relieve that, so a fast loss may only thin the layer."]}}}, "SiOCH": {"no_layer": "No layer was built, since by r²SCAN+rVV10 the whole molecule leaves within a second even at 100 °C, and no reaction that was found would leave a lasting product within an hour at 1 kPa and up to 400 °C."}}, "precursor_on_a_full_layer": {"Rh(111)": {"note": "These take the layer as given, though r²SCAN+rVV10 doesn't show it to stay at 250 or 350 °C.", "cell": "0.99 nm², with 162 atoms in the slab and its layer, 2×2 k-points and a cutoff of 510 eV", "whole_molecule": {"held_by": "no bond or hydrogen bond, going by distances", "shortest_distances_Å": {"its H to an inhibitor's H": 2.27}, "height_of_its_Ru_above_the_undisturbed_layer's_highest_heavy_atom_Å": 4.0, "bader_charge_of_the_bound_molecule_e": 0.0, "binding_energy_eV": {"r²SCAN+rVV10": -0.61, "rev-vdW-DF2": -0.53, "optB88-vdW": -0.83, "spread": "0.30 eV (49%)"}, "vibrations": "estimated", "desorption": {"log10_rate_constant_per_second": {"r²SCAN+rVV10": [12.3, "at once", "at once"], "rev-vdW-DF2": ["at once", "at once", "at once"], "optB88-vdW": [9.7, 11.3, 12.4]}}}}}, "precursor_on_a_layer_with_one_molecule_missing": {"Rh(111)": {"note": "These take the layer as given, though r²SCAN+rVV10 doesn't show it to stay at 250 or 350 °C.", "cell": "0.99 nm², with 148 atoms in the slab and its layer, 2×2 k-points and a cutoff of 510 eV", "whole_molecule": {"held_by": "no bond or hydrogen bond, going by distances", "shortest_distances_Å": {"its H to an inhibitor's H": 2.2}, "height_of_its_Ru_above_the_undisturbed_layer's_highest_heavy_atom_Å": 3.1, "bader_charge_of_the_bound_molecule_e": 0.02, "binding_energy_eV": {"r²SCAN+rVV10": -0.72, "rev-vdW-DF2": -0.63, "optB88-vdW": -0.93, "spread": "0.30 eV (42%)"}, "vibrations": "estimated", "desorption": {"log10_prefactor_per_second_at_250_C": 18.2, "log10_rate_constant_per_second": {"r²SCAN+rVV10": [11.0, 12.4, "at once"], "rev-vdW-DF2": [12.1, "at once", "at once"], "optB88-vdW": [8.5, 10.4, 11.6], "spread": [3.6, null, null]}}}, "fastest_reaction_by_r²SCAN+rVV10_at_250_C": {"equation": "Ru(EtCp)₂ → C₁₄H₁₇Ru* + H*, by C–H scission", "doubts": ["Its way in between the inhibitors wasn't followed all the way from the gas, and may have a higher point.", "Some of these results are doubtful; see the notes after them."], "sort": "scission of one of its C–H bonds", "lengths_at_its_top_Å": {"C–H, parting": 1.65}, "reaction_energy_eV": {"r²SCAN+rVV10": 2.58, "rev-vdW-DF2": 3.0, "optB88-vdW": 2.71, "spread": "0.42 eV (16%)"}, "vibrations": "estimated", "log10_prefactor_per_second_at_250_C": 10.9, "notes_on_the_results": {"doubts": ["By r²SCAN+rVV10 at 250 °C its H could return within a second, so its rate holds only if that H is carried off.", "The search met a form of the layer that lies 0.25 eV below the one that it was given, and its energies count from that."]}}, "notes_on_the_results": {"doubts": ["The search met a form of the layer that lies 0.25 eV below the one that it was given, and its energies count from that."]}}}, "comparison": {"about": "These are calculated steps on ideal slabs, and no forecast of whether or where a film grows, even where the methods agree. A rule that we built on such steps called 22 of 50 published cases of selective deposition rightly (44%), where always saying “no selectivity” gets 25. What follows comes from the same states as the rates above. The precursor's uptake is how often an empty site gains it for at least a second. Where the bound molecule stays that long, every collision is assumed to count, less any that a calculated saddle before that state turns back. Otherwise it's the collisions times the chance of its likeliest reaction that leaves its central atom there. It has a range where a product can fall back or carry that atom off, or where the whole molecule, if it ignored its neighbours, would fill most sites but leaves within a second, as the further step that uses that state up takes a second or no time. Where r²SCAN+rVV10 has a by-product leave within that second, its calculated exit is the further step, and gives no range. By our own criterion the inhibitor stays where a lone molecule takes the layer's form within 100 s at 100 Pa, and then can't return to the gas within a second. A form that loses an H to a metal, or an acidic one to a bare metallic nitride's N or a metal's adsorbed O (whose hop to the metal is assumed), stays instead unless it's over 0.2 eV uphill in free energy, with that H adsorbed or gone as H₂ at 0.1 Pa, and always where we lack the H's energy. The layer is then taken to be complete, unless heat removes one of its molecules, or takes one over the top of a scission on a metal (other than a β hydrogen's), within a second, which may only thin it, and the precursor then has no rate. Nor has it where a form that wouldn't last crosses such a top, or loses one of two fragments other than H, sooner than it returns to the gas. Otherwise, where no form stays the surface is taken to be clean, though a few molecules may still break there, and where only another form does, whose layer wasn't calculated, the precursor has no rate. A layer is full by our own cut-off on what a further molecule gains, and a missing molecule's site is as it was before the inhibitor came. Further bonds, cross-links and reactions of a molecule's leftover ligands are left out, and only a few sorts of loss were searched. A form that has given off a by-product is assumed not to return, though on a hydroxylated oxide it might, by taking a neighbouring OH's proton.", "the_inhibitor's_fate": {"Rh(111)": {"r²SCAN+rVV10": ["stays", "may decompose", "thins or decomposes"], "rev-vdW-DF2": ["stays", "may decompose", "may decompose"], "optB88-vdW": ["stays", "may decompose", "thins or decomposes"]}, "SiOCH": {"r²SCAN+rVV10": ["reacts too slowly to stay", "reacts too slowly to stay", "reacts too slowly to stay"], "rev-vdW-DF2": ["reacts too slowly to stay", "reacts too slowly to stay", "reacts too slowly to stay"], "optB88-vdW": ["reacts too slowly to stay", "reacts too slowly to stay", "reacts too slowly to stay"], "HSE06-D3(BJ)": ["reacts too slowly to stay", "reacts too slowly to stay", "reacts too slowly to stay"], "ωB97M-V": ["reacts too slowly to stay", "reacts too slowly to stay", "reacts too slowly to stay"]}}, "log10_of_the_precursor's_uptake_on_Rh(111)_over_that_on_SiOCH": {"without the inhibitor": {"r²SCAN+rVV10": ["18.8 to 22.8", 18.6, 15.6], "rev-vdW-DF2": ["19.1 to 22.0", 17.8, 15.0], "optB88-vdW": ["14.4 to 18.1", 14.7, 12.4], "spread": [4.7, 3.9, 3.2]}}, "at_250_C": {"without the inhibitor": "By r²SCAN+rVV10, on Rh(111) the precursor binds by 2.6 eV and stays, and is assumed to be taken up at every collision, which is an upper limit, as any barrier on its way in is left out. On Rh(111) its bound state already has a bond far longer than in the gas, and so is partly reacted. On SiOCH the precursor is taken up by reacting (O–H* + Ru(EtCp)₂ → O–Ru(EtCp)* + EtCpH), at under 10^-10 s⁻¹. On SiOCH part of that reaction's way has no calculated top, so the rate may be too high. Its calculated uptake is at least tenfold faster on Rh(111) by all 3 methods."}}, "run_times": {"about": "Measured hours of all the calculations that this pair draws on, most of which other records share. A card is a GPU.", "programs": ["dft", "dft", "PET-MAD-S 1.6.0", "simple-dftd3 1.7"], "r²SCAN+rVV10": {"core_hours": 2933.86, "card_hours": 0.04}, "rev-vdW-DF2": {"core_hours": 108.66}, "optB88-vdW": {"core_hours": 119.18}, "HSE06-D3(BJ)": {"core_hours": 0.17, "card_hours": 0.06}, "ωB97M-V": {"core_hours": 0.43, "card_hours": 0.14}, "searches, and other runs": {"core_hours": 483.96, "card_hours": 0.18}}}